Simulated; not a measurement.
{"material": "rock-salt MgO with 2 Be for Mg in 16 formula units, with its cations in a quasi-random order, as a (001) film at −1% biaxial strain", "wanted": "its permittivity, soft modes and gap, as a capacitor's dielectric", "series": ["rock-salt MgO with n times 1 Be for Mg, with its cations in a quasi-random order, as a (001) film at −1% biaxial strain: the share changes", "rock-salt MgO with 2 Be for Mg in 16 formula units, with its cations in a quasi-random order, as a (001) film under biaxial strain: the strain changes", "rock-salt MgO with 2 Be for Mg in 16 formula units, with its cations in a quasi-random order, as a (hkl) film at −1% biaxial strain: the film's plane changes"], "method": "Plane-wave PAW DFT in VASP 6.6.1 (a patched build, r10), at 0 K and without spin, in a neutral periodic cell, Mg₁₄Be₂O₁₆. It has a cutoff of 600 eV, mostly the GW potentials, a correction for Pulay stress, and 16 k-points, moved a quarter of a step off Γ. Its cations' order is the one in that cell whose pair correlations are nearest to a random alloy's. The learned potential PET-MAD searched for distortions from 33 shaken starts, and PBEsol relaxed its lowest 2 minima and went on from the lowest. As each Be can leave its site in many ways, the stress-free cell at first had three searches, of which a later one replaced the first only if PBEsol put it 3 meV per formula unit lower. Each functional relaxed the atoms and the lattice itself, and went on downhill wherever a vibration at Γ was unstable, alone or with a strain, whose stiffness was taken from the learned potential. So only distortions with this cell's period were tried. PBEsol then relaxed the cell again from the lowest minimum of at least eight more searches, each four times as long as the first and from another seed. None ended in another form of this phase that was clearly lower. Lower forms may remain. The film is a bulk cell with no surfaces, which can stretch and shear out of its plane. Its strain is counted from the stress-free cell's lattice in the same functional, with the shear that its dopants' order gives it, and is positive in tension. Force constants are by central differences: along all 93 directions in PBEsol, and along the soft and polar ones (16 in r²SCAN+rVV10 and 20 in the LDA) in the others, with PBEsol's between the rest. Optical permittivities and Born charges are by perturbation theory, which VASP doesn't have for meta-GGAs. So each permittivity that is labelled r²SCAN+rVV10 has that functional's structure and forces, but PBEsol's optical part and Born charges on that structure. For fields of 1 MV/cm, the atoms are relaxed at fixed strain under the field's forces on their zero-field Born charges, with the symmetry that the field leaves. Gaps are on a finer mesh through Γ. A hybrid's is for the r²SCAN+rVV10 structure, as PBEsol's gap there plus the hybrid's change from it on a coarse mesh. The dielectric-dependent hybrid is PBE0 with its share of exact exchange set to 1 over PBEsol's mean optical permittivity there.", "definitions": "Permittivities are relative and at fixed strain, for one domain with classical ions at 0 K, and have no part from moving walls, hopping defects or carriers. a, b and c are the conventional axes of the ideal rock-salt structure, as this cell deforms them. Where it shears them, values along a, b and c are along the three perpendicular directions that lie nearest to them. A mean is a third of the trace. A numerical range is for every force constant being 0.1 eV/Å² stiffer or softer, and a permittivity is given as over a value where a direction that carries a dipole is too flat to resolve. The permittivity between two fields is the change in electric displacement over the change in field, each applied to the relaxed cell. An axis's soft mode is the lowest transverse vibration that gives at least a tenth of the ions' permittivity along it, or else the one that gives most. Where several give about a tenth, a slight change in the forces can change which that is. Even with no strain, a film's plane can split equal vibrations, and so their share. A negative frequency is an imaginary one. A polar distortion is one that allows a polarisation which the ions on their ideal sites wouldn't, and may be only a dopant's off-centring. Shifts are from the nearest ideal sites, less the anions' mean shift. Their polarisation has no part from the electrons, and includes that of the atoms that move around a dopant or vacancy, which isn't ferroelectricity. Space groups hold within 0.012 Å, and coordinations are Hoppe's effective ones. A cell's framework is the bonds of the cations on Mg's sites, up to 1.3 times each one's mean length. The cell counts as its phase while it keeps most of the ideal framework's bonds, gains few others, and keeps roughly its shape, so it may be tilted, distorted, or rebuilt around a dopant.", "known_errors": ["Against measurements, where the first method is judged by marks that were set beforehand. In these checks alone, a cell with any polar distortion counts as having a 1/ε of 0, since none of the measured crystals is ferroelectric.", "1/ε of rock-salt oxides at room temperature, in r²SCAN+rVV10, PBEsol and the LDA: 4 values are off by a mean 20%, 32% and 29%, or with signs −18%, −32% and −27% (mark 20%). That passes.", "1/ε between undoped oxides or their axes, in r²SCAN+rVV10, PBEsol and the LDA: 20 changes are off by 23%, 24% and 26% of their mean size (mark 50%); the sign is right in 20, 20 and 20 of 20 (mark 80%). That passes. Scored again afterwards, with each polar cell's own permittivity: 20 changes are off by 24%, 26% and 26% of their mean size; the sign is right in 20, 19 and 20 of 20.", "1/ε with doping or alloying, in rutile, perovskites and MgO, where Al in rutile has only a sign, in r²SCAN+rVV10, PBEsol and the LDA: 7 changes are off by 132%, 122% and 136% of their mean size (mark 50%); the sign is right in 8, 5 and 7 of 10 (mark 80%). That misses. Scored again afterwards, with each polar cell's own permittivity: 7 changes are off by 62%, 72% and 63% of their mean size; the sign is right in 8, 6 and 7 of 10.", "Anatase's soft mode under strain, with no measurement on strained rutile, in r²SCAN+rVV10, PBEsol and the LDA: 3 changes are off by 113%, 121% and 62% of their mean size (mark 50%); the sign is right in 3, 3 and 3 of 3 (mark 100%). That misses.", "The permittivity in a field has no check against measurements for such oxides.", "Undoped oxides' soft modes at room temperature, in r²SCAN+rVV10, PBEsol and the LDA: 11 values are off by a mean 17%, 27% and 15%, or with signs −14%, −27% and −9% (mark 15%). That misses.", "Lattice constants from rutile to RuO₂, IrO₂ and SnO₂, in r²SCAN+rVV10, PBEsol and the LDA: 6 changes are off by 10%, 17% and 16% of their mean size (mark 20%); the sign is right in 6, 6 and 6 of 6 (mark 100%). That passes.", "Undoped oxides' lattice constants at room temperature, in r²SCAN+rVV10, PBEsol and the LDA: 12 values are off by a mean 0.2%, 0.3% and 1.2%, or with signs −0.2%, −0.3% and −1.2% (mark 0.5%). That passes.", "Undoped oxides' optical permittivity, which for the first method is PBEsol's on its structure, in r²SCAN+rVV10, PBEsol and the LDA: 7 values are off by a mean 15%, 16% and 15%, or with signs 15%, 16% and 15% (mark 10%). That misses.", "Undoped oxides' gaps, mostly optical ones, in HSE06, the dielectric-dependent hybrid, r²SCAN+rVV10, PBEsol and the LDA: 18 values are off by a mean 8%, 6%, 29%, 42% and 40%, or with signs −2.6%, 3.0%, −29%, −42% and −40% (mark 10%); 11 changes are off by 38%, 20%, 38%, 48% and 43% of their mean size (mark 50%); the sign is right in 10, 11, 10, 9 and 10 of 11 (mark 80%). That passes.", "Measured films of about Mg₁₃Be₃O₁₆ have a permittivity of 18 (Lee and others), nearly twice MgO's, which this method misses: r²SCAN+rVV10 gives about 9.6, against MgO's 9.5.", "A finer k-mesh moved a soft mode's force constant by up to 0.1 eV/Å² in rutile, anatase and SrTiO₃, which is about 3% of a permittivity of 100, and 30% of one of 1,000. Equivalent axes can differ by as much. Four cases were repeated whole on finer meshes, which moved their gaps by under 1%.", "In the first 63 repeats in Quantum ESPRESSO, with other potentials, PBEsol's 1/ε differed by a median 3%. Soft crystals differed more: KTaO₃'s permittivity was about 330 here and 2,500 there, and BaO's 109 and 75.", "A doped cell is one arrangement, and not an average over them. So the arrangement, and the cell's shape, can decide the sign of a change, and of a trend with the share.", "The learned potential slightly favours polar forms. Of the first 135 cells that were searched again from another seed, two ended lower, by 1 and 4 meV per formula unit. "], "static_permittivity_normal_to_the_film": {"r²SCAN+rVV10": 10.2, "PBEsol": 10.9, "LDA": 10.4}, "static_permittivity_along_a_b_c": {"r²SCAN+rVV10": [9.77, 8.89, 10.2], "PBEsol": [10.4, 9.5, 10.9], "LDA": [10.1, 9.13, 10.4]}, "mean_static_permittivity": {"r²SCAN+rVV10": 9.62, "PBEsol": 10.3, "LDA": 9.87}, "optical_permittivity_along_a_b_c": {"PBEsol on the r²SCAN+rVV10 structure": [3.18, 3.16, 3.19], "PBEsol": [3.2, 3.18, 3.21], "LDA": [3.14, 3.12, 3.15]}, "normal to the film": {"static_permittivity's_numerical_range": {"r²SCAN+rVV10": [10.1, 10.3], "PBEsol": [10.9, 11.0], "LDA": [10.3, 10.4]}, "permittivity_between_fields_of_±1_MV_per_cm": {"r²SCAN+rVV10": 10.2, "PBEsol": 11.0, "LDA": 10.4}, "polarisation_gained_in_each_field_uC_per_cm2": {"r²SCAN+rVV10": [0.81, 0.82], "PBEsol": [0.88, 0.88], "LDA": [0.83, 0.83]}, "energy_stored_in_each_field_J_per_cm3": {"r²SCAN+rVV10": [0.41, 0.41], "PBEsol": [0.44, 0.44], "LDA": [0.41, 0.41]}}, "soft_mode_along_a_b_c_per_cm": {"r²SCAN+rVV10": [410, 474, 410], "PBEsol": [388, 453, 388], "LDA": [396, 473, 360]}, "its_share_of_the_ions'_permittivity": {"r²SCAN+rVV10": [0.16, 0.12, 0.09], "PBEsol": [0.1, 0.12, 0.09], "LDA": [0.24, 0.1, 0.1]}, "the_cell's_lowest_and_highest_optical_vibration_per_cm": {"PBEsol": [198, 831]}, "gap_eV": {"r²SCAN+rVV10": 5.63, "PBEsol": 4.58, "LDA": 4.99, "HSE06": 6.57, "dielectric-dependent hybrid": 7.99}, "dielectric-dependent_hybrid's_share_of_exact_exchange": 0.315, "space_group": {"r²SCAN+rVV10": "P1, with a polar distortion", "PBEsol": "P1, with a polar distortion", "LDA": "P1, with a polar distortion"}, "a_b_c_A": {"r²SCAN+rVV10": [4.137, 4.122, 4.19], "PBEsol": [4.157, 4.143, 4.212], "LDA": [4.102, 4.094, 4.161]}, "angles_deg": {"r²SCAN+rVV10": [90.6, 89.9, 90.1], "PBEsol": [90.5, 89.9, 90.1], "LDA": [90.5, 89.9, 90.1]}, "volume_per_formula_unit_A3": {"r²SCAN+rVV10": 17.86, "PBEsol": 18.13, "LDA": 17.47}, "mean_polar_shift_of_Mg_along_a_b_c_A": {"r²SCAN+rVV10": [0.009, -0.023, 0.029], "PBEsol": [0.009, -0.024, 0.03], "LDA": [0.007, -0.022, 0.028]}, "polarisation_of_the_ions'_shifts_by_formal_charges_uC_per_cm2": {"r²SCAN+rVV10": 19.4, "PBEsol": 18.9, "LDA": 18.3}, "as_a_film": {"normal_along_a_b_c": [0.0, 0.0, 1.0], "mean_stress_in_the_plane_GPa": {"r²SCAN+rVV10": -3.0, "PBEsol": -2.7, "LDA": -3.0}, "energy_over_the_stress-free_cell_meV_per_formula_unit": {"r²SCAN+rVV10": 3.4, "PBEsol": 3.1, "LDA": 3.3}}, "what_explains_them_in_r²SCAN+rVV10": {"by_element": {"Be": {"mean_bond_A": 1.632, "shortest_bond_A": 1.597, "coordination": 3.0, "largest_shift_A": 0.75, "mean_PBEsol_born_charge_along_a_b_c_e": [2.02, 1.96, 1.93]}, "Mg": {"mean_bond_A": 2.074, "shortest_bond_A": 1.978, "coordination": 5.9, "largest_shift_A": 0.11, "mean_PBEsol_born_charge_along_a_b_c_e": [1.96, 1.96, 1.97]}, "O": {"largest_shift_A": 0.19, "mean_PBEsol_born_charge_along_a_b_c_e": [-1.96, -1.96, -1.96]}}, "framework's_bonds": {"ideal": 96, "lost": 6, "new": 0}, "valence_edge": {"over_the_mean_potential_at_the_oxygen_cores_eV": 121.52, "elements'_shares": {"O": 0.97}}, "conduction_edge": {"over_the_mean_potential_at_the_oxygen_cores_eV": 127.15, "elements'_shares": {"O": 0.5, "Mg": 0.39, "Be": 0.11}}}, "changes": {"from": "rock-salt MgO with 2 Be for Mg in 16 formula units, with its cations in a quasi-random order, as a (001) film at 0% biaxial strain", "1000 over the static permittivity normal to the film": {"r²SCAN+rVV10": -8.0, "PBEsol": -7.9, "LDA": -7.7, "methods_agree_on_the_sign": "yes"}, "1000 over the mean static permittivity": {"r²SCAN+rVV10": 0.9, "PBEsol": 0.5, "LDA": -0.3, "methods_agree_on_the_sign": "too close to tell"}, "the permittivity between fields of ±1 MV/cm normal to the film": {"r²SCAN+rVV10": 0.75, "PBEsol": 0.9, "LDA": 0.82, "methods_agree_on_the_sign": "yes"}, "the gap, in eV": {"r²SCAN+rVV10": 0.13, "PBEsol": 0.12, "LDA": 0.14, "HSE06": 0.13, "dielectric-dependent hybrid": 0.15, "methods_agree_on_the_sign": "yes"}}, "r²SCAN+rVV10_structure": {"cell_A": [[4.137, 4.1, 4.17], [4.133, 4.139, -4.209], [-4.142, 4.143, -4.213]], "fractional_positions": {"Be": "0.2522 0.9175 0.7520; 0.2512 0.2347 0.9100", "Mg": "0.0104 0.2529 0.2502; 0.0043 0.0063 0.0031; 0.9940 0.7425 0.7573; 0.9987 0.5011 0.4927; 0.5021 0.2488 0.7447; 0.2510 0.4971 0.2446; 0.2505 0.7469 0.4970; 0.4899 0.0140 0.4899; 0.7447 0.0080 0.2531; 0.7608 0.2509 0.5103; 0.7562 0.5019 0.7578; 0.4949 0.7610 0.2482; 0.5060 0.4855 0.0129; 0.7401 0.7607 0.0002", "O": "0.0226 0.9899 0.5267; 0.0121 0.2567 0.7628; 0.9813 0.5206 0.9998; 0.4853 0.0185 0.9976; 0.2503 0.9944 0.2571; 0.5024 0.5045 0.5043; 0.9959 0.7579 0.2517; 0.2507 0.4759 0.7659; 0.2501 0.2594 0.4934; 0.5165 0.2512 0.2660; 0.7516 0.0039 0.7548; 0.4771 0.7623 0.7545; 0.2503 0.7619 0.9825; 0.7474 0.5054 0.2531; 0.7515 0.2528 0.0038; 0.7480 0.7550 0.5017"}}, "run_times": ["a search with the learned potential PET-MAD, 11 runs (32 atoms): 86 to 326 s each on 16 vCPUs (AMD EPYC).", "a search with the learned potential PET-MAD, 9 runs (32 atoms): 117 to 192 s each on 32 vCPUs (AMD EPYC, Intel Xeon).", "PBEsol relaxation in VASP, 12 runs (32 atoms): 66 to 145 s each on 32 vCPUs (AMD EPYC, Intel Xeon).", "PBEsol forces on displaced atoms in VASP, 22 runs (32 atoms): 297 to 661 s each on 32 vCPUs (AMD EPYC, Intel Xeon).", "r²SCAN+rVV10 relaxation in VASP, 2 runs (32 atoms): 678 to 904 s each on 32 vCPUs (AMD EPYC).", "PBEsol permittivity and Born charges by perturbation theory in VASP, 4 runs (32 atoms): 267 to 662 s each on 32 vCPUs (AMD EPYC).", "r²SCAN+rVV10 forces on displaced atoms in VASP, 17 runs (32 atoms): 213 to 564 s each on 32 vCPUs (AMD EPYC, Intel Xeon).", "r²SCAN+rVV10 relaxation under constant forces in VASP, 4 runs (32 atoms): 382 to 460 s each on 32 vCPUs (AMD EPYC).", "PBEsol relaxation under constant forces in VASP, 4 runs (32 atoms): 54 to 110 s each on 32 vCPUs (AMD EPYC, Intel Xeon).", "LDA relaxation in VASP, 2 runs (32 atoms): 73 to 135 s each on 32 vCPUs (AMD EPYC, Intel Xeon).", "LDA forces on displaced atoms in VASP, 15 runs (32 atoms): 53 to 337 s each on 32 vCPUs (AMD EPYC, Intel Xeon).", "LDA permittivity and Born charges by perturbation theory in VASP, 2 runs (32 atoms): 256 to 261 s each on 32 vCPUs (AMD EPYC).", "LDA relaxation under constant forces in VASP, 4 runs (32 atoms): 87 to 107 s each on 32 vCPUs (AMD EPYC).", "r²SCAN+rVV10 levels on a fine mesh in VASP (32 atoms): 146 s on 32 vCPUs (AMD EPYC).", "PBEsol levels on a fine mesh in VASP, 3 runs (32 atoms): 107 to 163 s each on 32 vCPUs (AMD EPYC).", "LDA levels on a fine mesh in VASP (32 atoms): 96 s on 32 vCPUs (AMD EPYC).", "HSE06 single point in VASP, 2 runs (32 atoms): 399 to 491 s each on 32 vCPUs (AMD EPYC).", "dielectric-dependent hybrid single point in VASP (32 atoms): 427 s on 32 vCPUs (AMD EPYC)."]}